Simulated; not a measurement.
{"series": "The residual resistivity of Ir (fcc) with Mg on sites of Ir", "what_changes": "their number", "about": "These values are gathered from the members' own records, and the series may have further members that aren't given here. A pair of members is compared in the methods that have both. The methods disagree on it if two put it in opposite orders, each by more than any stated margin, and it's otherwise too close to tell if one is within that margin. Signs are counted likewise. A percentage is null where the mean size is within the margin. Agreement between methods doesn't show that they're right.", "quantities": [{"quantity": "the residual resistivity, in µΩ·cm", "methods_and_checks": ["The Kubo–Greenwood formula on plane-wave DFT in VASP, with our own extrapolation from an added scattering rate η to none, in three random supercells of about 200 sites, with their atoms at rest after relaxations by a learned potential and then PBEsol. The cells' scatter leaves a value unsure by several per cent or more, in all the methods alike, so close members' order is unsure. We didn't calculate whether a crystal would hold so much disorder. We compared about 680 of our results with about 3 defects for each 100 sites, in PBEsol, with the dilute limit by another method and program, which they needn't match exactly. In hosts with ample carriers, about 530 defects with no spin gave a median of 0.99 times that limit, with four fifths between 0.78 and 1.22 times, and all between 0.3 and 2.5. Another 70 weak scatterers, whose limit is under 5 µΩ·cm, gave 0.8 to 2.3 times, and 34 that were run with spin 0.2 to 1.9. In semimetals and other hosts with few carriers, 46 gave 0.1 to 3.3 times. That leaves out the cases that we call unresolved and ten whose guests lay in another place, and no larger amount was compared. The functionals share these errors, so their spread is no bound on them. This method narrowly passed its lab check on crystals. r²SCAN (or PBEsol, for three with moments) was off by a factor of 1.32 on average, where our limit for passing is 1.35, against the measured residual resistivities of 21 crystals with 2 to 26% of vacancies or solutes. It gave 0.6 to 1.3 times the measured value, but 3.5 times for one nitride whose perfect crystal is unstable. It put in the right order all ten pairs that differ only in amount, and whose measured values differ by over 20%. None had interstitials or exchanged atoms, and none was of NiAl, TiN, Ru, Mo, Rh or Ir."], "members": [{"member": "2.9 for each 100 of all its sites", "note": "Spin–orbit coupling, which these values lack, raised the resistivity of a lone defect of their sort by 16% in our other runs.", "r²SCAN": 11.3, "PBEsol": 11.2, "LDA": 11.2}, {"member": "5.8 for each 100 of all its sites", "note": "Spin–orbit coupling, which these values lack, raised the resistivity of a lone defect of their sort by 16% in our other runs.", "r²SCAN": 24.9, "PBEsol": 24.0, "LDA": 24.1}, {"member": "12.0 for each 100 of all its sites", "note": "Spin–orbit coupling, which these values lack, raised the resistivity of a lone defect of their sort by 16% in our other runs.", "r²SCAN": 54.2, "PBEsol": 53.5, "LDA": 52.6}], "agreement": {"margin": 2.0, "all methods": {"on_each_member's_sign": {"agree": 3, "disagree": 0}, "on_each_pair's_order": {"agree": 3, "disagree": 0}}, "PBEsol against r²SCAN": {"on_each_member's_sign": {"agree": 3, "disagree": 0}, "on_each_pair's_order": {"agree": 3, "disagree": 0}, "mean_difference": -0.567, "mean_absolute_difference_as_percent_of_the_mean_size": 1.9, "mean_absolute_difference_in_changes_between_members_as_percent_of_their_mean_size": 1.9}, "LDA against r²SCAN": {"on_each_member's_sign": {"agree": 3, "disagree": 0}, "on_each_pair's_order": {"agree": 3, "disagree": 0}, "mean_difference": -0.833, "mean_absolute_difference_as_percent_of_the_mean_size": 2.8, "mean_absolute_difference_in_changes_between_members_as_percent_of_their_mean_size": 3.5}}}]}